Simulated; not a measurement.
{"formula": "Ag2CoMnCl6", "space_group": "R3", "property": "refractive index and optical absorption", "method": {"name": "r²SCAN+U by independent particles, moved to HSE06's gap, without excitons, local fields, phonons or spin–orbit coupling", "program": "dft", "known_error": "We have no test on magnets, and in our tests on 54 other crystals with direct gaps over 1.2 eV, it missed the refractive index measured below the gap by 3% on average."}, "notes": ["In a magnet one shift for all transitions is crude, and those within an ion's own shell, which colour many such crystals, are missing.", "The onsets share the error of HSE06's gap. In our tests on 44 magnetic insulators of 3d metals, HSE06 missed the measured gap, mostly an edge of absorption, by 0.7 eV on average, and was usually too wide.", "Coordinates of k are in the reciprocal axes of the conventional cell.", "The remaining notes are on the crystal's structure and ground state.", "In our tests on five chlorides and bromides, the gap in r²SCAN with a U was up to 1.5 eV too narrow.", "r²SCAN+U can choose the wrong magnetic order, or give one to a crystal that really has none."], "structure": {"cell": {"a": 6.637, "c": 17.009}, "sites": [["Ag", "3a", 0, 0, 0], ["Ag", "3a", 0, 0, 0.4966], ["Co", "3a", 0, 0, 0.7212], ["Mn", "3a", 0, 0, 0.2219], ["Cl", "9b", 0.0013, 0.3819, 0.4655], ["Cl", "9b", 0.0536, 0.7083, 0.3016]], "relaxed_in": "r²SCAN+U (U = 2.3 eV on Co and 1.7 eV on Mn)", "starting_structure": "a calculated one from the Alexandria database"}, "values": {"refractive_index_at_long_wavelengths": 1.92, "electronic_permittivity": 3.67, "refractive_index_at_589_nm": 1.96, "refractive_index_at_589_nm_by_polarisation": {"across c": 1.97, "along c": 1.93}, "birefringence_at_long_wavelengths": 0.042, "birefringence_at_589_nm": 0.046, "abbe_number": 31, "onset_of_direct_absorption_at_1_per_μm_eV": 3.8, "onset_above_band_gap_eV": 0.12, "onset_of_direct_absorption_at_10_per_μm_eV": 4.52, "direct_absorption_at_589_nm_per_μm": 0, "efficiency_of_an_ideal_solar_cell_0.5_μm_thick_by_direct_absorption_percent": 0.3}, "ground_state": {"method": "r²SCAN+U", "program": "dft", "energy_above_hull_meV_per_atom": 33, "magnetic_order": "ferrimagnetic"}, "notes_on_the_results": {"notes": ["Every transition is moved up by 1.22 eV, which makes the least direct gap 3.71 eV, as in HSE06. The band gap in HSE06 is 3.68 eV, and without phonons nothing is absorbed between the two.", "The transition across r²SCAN+U's least direct gap, at a point near k = (0, 0, 0.4), is weak: its Kane energy 2|p|²/m is 0.01 eV, as a mean over polarisations (0.02 across c and 0.00 along c). The first transition at that point whose mean Kane energy is 1 eV or more lies 1.67 eV higher.", "Some polarisation reaches 1 per μm at 3.77 eV, and at 3.90 eV all of them do, a spread of 0.13 eV. By axis, it is first reached at 3.77 eV across c and 3.90 eV along c.", "Up to 11 eV, the mean ε₂, smoothed by 0.1 eV, has peaks of 0.86 at 4.6 eV and 5.1 at 9.8 eV."]}, "run_times": {"this_property": ["HSE06 single point with band energies (10 atoms, 50 k-points, bands at 4 k-points, spin-polarised): 71 s on 16 vCPUs (Intel Xeon).", "r²SCAN+U single point with independent-particle optics (10 atoms, 6×6×6 k-mesh, 109 bands, k·p interpolation between the k-points, spin-polarised): 55 s on 16 vCPUs (Intel Xeon).", "r²SCAN+U single point with independent-particle optics (10 atoms, 6×6×6 k-mesh, 1 k-point for the optics, 27 empty bands, spin-polarised): 55 s on 16 vCPUs (Intel Xeon).", "Together these used 48 vCPU-minutes."]}}